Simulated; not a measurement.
{"formula": "MnIr2Pt", "space_group": "P4/mmm", "property": "Mössbauer parameters", "of": {"nucleus": "193Ir"}, "method": {"name": "r²SCAN", "program": "dft", "known_error": "These runs use the DFT code's usual PAW data, as the ground state did."}, "notes": ["The hyperfine field rests on the calculated magnetic order, leaves out its orbital and dipolar parts, which can be as large, and isn't given as a value. It has hardly been tested at this nucleus, and may be several times off.", "Spin–orbit coupling is left out, which can move the gradients at and beside Ir and Pt. In our tests it moved some heavy elements' by next to nothing, and Bi's in Bi₂Se₃ by over half.", "The gradients are those of the magnetic state, whose order, uneven filling of the orbitals or slight distortion can give a site a gradient or an asymmetry that the structure's symmetry forbids.", "A range runs over a site's atoms, which the magnetic state makes differ.", "The remaining notes are on the crystal's structure and ground state.", "r²SCAN can give a metal moments that are too large, or that the real one lacks, and can choose the wrong order."], "values": {"sites": {"Ir": {"isomer_shift_mm_per_s": {"from": 0.12, "to": 0.13}, "quadrupole_splitting_mm_per_s": {"from": -0.8, "to": 0.58}, "Vzz_1e21_V_per_m2": {"from": -5.16, "to": 3.61}, "asymmetry": {"from": 0.24, "to": 0.55}, "Vzz_axis": "at right angles to c", "contact_hyperfine_field_T": null}}}, "structure": {"cell": {"a": 3.857, "c": 3.833}, "sites": [["Mn", "1a", 0, 0, 0], ["Ir", "2e", 0, 0.5, 0.5], ["Pt", "1c", 0.5, 0.5, 0]], "relaxed_in": "r²SCAN", "starting_structure": "a calculated one from the Alexandria database"}, "ground_state": {"method": "r²SCAN", "program": "dft", "energy_above_hull_meV_per_atom": 97, "magnetic_order": "antiferromagnetic"}, "notes_on_the_results": {"notes": ["The parameters are for atoms at rest. Velocities are for the γ ray of 73 keV. The splitting has the sign of eQVzz, for the ground level's tabulated quadrupole moment Q of +751 mb (Stone, IAEA, INDC(NDS)-0833, 2021).", "At Ir the calculation gives a contact hyperfine field of size 0.0 to 48.0 T.", "By Löwdin's projections in the DFT code, Ir's d orbitals hold 8.00 electrons, and dxy + dx²−y² − (dxz + dyz)/2 − dz² is +0.11, with z along the axis of Vzz. These counts move charge from anions to cations, so they compare only between sites with like neighbours, and to about 0.03 electron. A positive imbalance makes Vzz more positive, but uneven p orbitals, which aren't counted, often outweigh it.", "The isomer shift is against Ir metal, from the density at the nucleus by a straight line that is fitted to the measured shifts of 7 sites. So few sites make the known error itself unsure, and five of them are complex ions, which we calculated in salts of our own choice."]}, "run_times": {"this_property": ["r²SCAN single point with electric field gradients (8 atoms, 3,564 k-points, spin-polarised): 62 s on 16 vCPUs (Intel Xeon).", "r²SCAN single point with electric field gradients on a coarser k-mesh as a check (8 atoms, 1,584 k-points, spin-polarised): 46 s on 16 vCPUs (Intel Xeon).", "r²SCAN single point (8 atoms, 800 k-points, spin-polarised): 18 s on 16 vCPUs (AMD EPYC).", "Together these used 34 vCPU-minutes."]}}